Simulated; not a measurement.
{"formula": "YIrO4", "space_group": "P2_1/c", "property": "lattice thermal conductivity", "of": {"temperature_K": 300}, "method": {"name": "harmonic phonons by finite displacements in r²SCAN", "program": "Our DFT code for the forces and phonopy 4.13 for the interpolation, with our own scripts for the force constants and sums", "known_error": "In our tests of r²SCAN, 11 of 136 crystals with a measured structure had an imaginary mode, and in 7 crystals whose lowest mode was at 20i to 73i cm⁻¹, VASP's lay within 9 cm⁻¹ of it."}, "notes": ["Wavevectors q are in the reciprocal axes of the conventional cell.", "The values leave out spin–orbit coupling.", "The remaining notes are on the crystal's structure and ground state.", "The ground state's two gaps alone don't show whether spin–orbit coupling has inverted the bands.", "The magnetic orders were compared without spin–orbit coupling, which is strong on Ir, and can change which is lowest.", "r²SCAN can choose the wrong magnetic order, or give one to a crystal that really has none."], "caution": "Some of these results are doubtful; see the notes after them.", "values": {"conductivity_W_per_m_K": null}, "structure": {"cell": {"a": 7.524, "b": 5.334, "c": 7.335, "beta": 98.94}, "sites": [["Y", "4e", 0.1523, 0.2205, 0.392], ["Ir", "4e", 0.338, 0.7292, 0.1995], ["O", "4e", 0.1121, 0.5257, 0.1764], ["O", "4e", 0.1873, 0.0122, 0.1205], ["O", "4e", 0.3328, 0.6228, 0.9445], ["O", "4e", 0.4399, 0.0976, 0.8049]], "relaxed_in": "r²SCAN", "starting_structure": "a calculated one from the Alexandria database"}, "ground_state": {"method": "r²SCAN", "program": "our DFT code", "energy_above_hull_meV_per_atom": 11, "magnetic_order": "antiferromagnetic"}, "notes_on_the_results": {"notes": ["No conductivity was calculated, since the Boltzmann equation needs every phonon to be real.", "With so small a gap the electrons are smeared by 0.15 eV, as a metal's are, which can put some of them across it.", "There are imaginary modes at 1 of the 8 wavevectors that were calculated. The lowest calculated mode is 19i cm⁻¹ at q = (1/2, 0, 0). It has 51% of its kinetic energy on Ir, 30% on Y and 19% on O, and moves the atoms mostly along b. O moves furthest. So the crystal would probably distort at 0 K, unless zero-point motion prevents it. Heat can make such a structure stable, which harmonic phonons can't show.", "The remaining notes are on the crystal's structure and ground state.", "Without a U, the gap in r²SCAN of a compound with moments on an open d shell can be several times too narrow.", "By the formula's charges, its Ir has four 5d electrons, and in an octahedron spin–orbit coupling usually leaves such an ion with no moment (J = 0). So the real crystal may well have no moments on Ir, and no order of them. In our tests K₂OsBr₆ and Ba₂YIrO₆ kept their moments even with the coupling, though both are really non-magnetic (Warzanowski et al., doi:10.1103/PhysRevB.108.125120, 2023; and Hammerath et al., arXiv:1707.06027, 2017)."]}, "run_times": {"this_property": ["Our DFT code, r²SCAN single point, 182 runs (spin-polarised): from 41 s (24 atoms, 128 k-points) to 7.5 min (48 atoms, 192 k-points) on 16 vCPUs (AMD EPYC), summing to 6.2 h.", "phonopy, phonon spectrum and thermal properties from given force constants (24 atoms): 3 s on 4 vCPUs (AMD EPYC).", "phonopy, phonon density of states from given force constants (24 atoms): 2 s on 4 vCPUs (AMD EPYC).", "Together these used 99 vCPU-hours."]}}